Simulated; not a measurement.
{"material": "amorphous MgO on GaAs", "family": "amorphous insulators on silicon, germanium and other cubic channels", "design": {"channel": "GaAs", "host": "Mg", "guest": null, "share": 0.4, "nitrogen": 0}, "what": "one periodic stack of amorphous MgO and GaAs(001), with two interfaces", "formula": "Ga48Mg83As40O95", "method": "A stack is periodic, with two abrupt interfaces on GaAs(001), and has no native oxide, interlayer, hydrogen or fixed charge. Both of the channel's faces end in Ga. The insulator has just enough extra anions to take the electrons of the faces' cut bonds. The insulator was melted and quenched between the faces by the learned potential PET-MAD, with every mass set to 25 u, under restraints that keep the channel whole, its back bonds free of anions, the anions apart and the film unpolarised. Then r²SCAN relaxed it for up to about eight steps at one k-point, with the channel's inner planes held, and lined up the two sides by the potentials at their atoms. The insulator's edges are medians over 6 cells of the glass alone, which PET-MAD quenched and r²SCAN relaxed. They are from PBE0 with 1/ε∞ of exact exchange, in one snapshot of PET-MAD's zero-point and 300 K vibrations. The channel's edges are HSE06's at r²SCAN's lattice, with the valence edge raised as spin–orbit coupling raises r²SCAN's. The code is our DFT code, but for the channel's lattice and spin–orbit shift and the glass's ε∞, which are VASP's.", "check_against_measurements": {"summary": "This method failed its check, against internal photoemission from one group on 12 channels and photoemission from seven groups on silicon. Between channels, a change in the insulator's conduction edge over the channel's valence edge was 0.68 eV off (root mean square), where 0.5 was allowed and predicting no change gives 0.70. A change of insulator was 0.69 eV off for electrons, against 0.64, and 0.87 for holes, against 0.92. Without silica, both were about twice as far off as predicting no change. Against internal photoemission, the conduction edges of insulators other than silica lay 0.5 eV too low on silicon, on average, and 0.5 eV too high on germanium. Barriers for holes were 0.7 eV too high on average, and Al₂O₃'s and HfO₂'s on silicon 0.9 to 2.3 eV too high. Nine of the alloy channels weren't compared, SiGe among them. The channel's gap, which the barrier for electrons subtracts, is unchecked, as are the density, the permittivity and the bonds.", "properties": {}}, "caveats": ["The potential feels no long-range field, and it sets where the ions near the interface end up, and so the interface's dipole. Melting eight pairs again in r²SCAN moved their mean barriers by up to 0.7 eV, and the standard errors leave that out.", "A stack has a gap if r²SCAN gives it over 0.3 eV at its one k-point. The others are averaged in, and the mean is unsound if they are the majority.", "By our own rule, a cell is partly crystallised if its cations' strongest Bragg peak is over half a perfect crystal's. Glassy ones have 0.15 to 0.4 of it, and some lie between.", "The hybrid's gaps of these glasses can miss those of real films by about 2 eV either way. Silica's is 9.9 eV against a measured 8.9 (Afanas'ev and Stesmans, 2000)."], "this_stack": {"electron_barrier_ev": 2.104, "hole_barrier_ev": 2.325, "r2scan_gap_at_one_k_point_ev": 1.704}, "mean_of_all_stacks": {"electron_barrier_ev": 1.651, "hole_barrier_ev": 2.778, "percent_with_a_gap": 100.0}, "partly_crystallised": false, "strongest_bragg_peak_of_the_cations": 0.165, "mean_atom_of_the_channel_faces": {"bonds_to_insulator_anions": 1.875, "bonds_to_insulator_cations": 0.5, "bonds_along_the_face": 0.0, "share_with_under_four_bonds": 0.125}, "largest_force_left_ev_angstrom": 0.106, "quench_ps": 13.8, "structure_from_learned_potential": {"lattice_angstrom": [[11.336, 0.0, 0.0], [0.0, 11.336, 0.0], [0.0, 0.0, 33.059]], "sites_fractional": [["Ga", 0.9964, 0.0389, 0.4307], ["Ga", 0.2768, 0.2574, 0.4344], ["Ga", 0.0157, 0.5378, 0.4346], ["Ga", 0.2313, 0.7451, 0.4263], ["Ga", 0.5159, 0.0222, 0.4218], ["Ga", 0.7333, 0.2478, 0.4219], ["Ga", 0.4846, 0.4803, 0.4372], ["Ga", 0.7885, 0.7964, 0.4314], ["As", 0.1296, 0.3818, 0.394], ["As", 0.3755, 0.1347, 0.3826], ["As", 0.1262, 0.8977, 0.3887], ["As", 0.3707, 0.6168, 0.3896], ["As", 0.62, 0.3906, 0.3859], ["As", 0.8754, 0.1383, 0.3813], ["As", 0.627, 0.87, 0.3883], ["As", 0.8794, 0.6386, 0.3881], ["Ga", 0.0092, 0.2612, 0.3434], ["Ga", 0.2528, 0.0045, 0.3421], ["Ga", 0.0053, 0.7601, 0.3439], ["Ga", 0.2498, 0.498, 0.3444], ["Ga", 0.5044, 0.2579, 0.3417], ["Ga", 0.7501, 0.9996, 0.3425], ["Ga", 0.4968, 0.7423, 0.3449], ["Ga", 0.7544, 0.508, 0.3436], ["As", 0.125, 0.125, 0.3001], ["As", 0.375, 0.375, 0.3001], ["As", 0.125, 0.625, 0.3001], ["As", 0.375, 0.875, 0.3001], ["As", 0.625, 0.125, 0.3001], ["As", 0.875, 0.375, 0.3001], ["As", 0.625, 0.625, 0.3001], ["As", 0.875, 0.875, 0.3001], ["Ga", 0.0, 0.0, 0.2572], ["Ga", 0.25, 0.25, 0.2572], ["Ga", 0.0, 0.5, 0.2572], ["Ga", 0.25, 0.75, 0.2572], ["Ga", 0.5, 0.0, 0.2572], ["Ga", 0.75, 0.25, 0.2572], ["Ga", 0.5, 0.5, 0.2572], ["Ga", 0.75, 0.75, 0.2572], ["As", 0.125, 0.375, 0.2143], ["As", 0.375, 0.125, 0.2143], ["As", 0.125, 0.875, 0.2143], ["As", 0.375, 0.625, 0.2143], ["As", 0.625, 0.375, 0.2143], ["As", 0.875, 0.125, 0.2143], ["As", 0.625, 0.875, 0.2143], ["As", 0.875, 0.625, 0.2143], ["Ga", 0.0, 0.25, 0.1715], ["Ga", 0.25, 0.0, 0.1715], ["Ga", 0.0, 0.75, 0.1715], ["Ga", 0.25, 0.5, 0.1715], ["Ga", 0.5, 0.25, 0.1715], ["Ga", 0.75, 0.0, 0.1715], ["Ga", 0.5, 0.75, 0.1715], ["Ga", 0.75, 0.5, 0.1715], ["As", 0.125, 0.125, 0.1286], ["As", 0.375, 0.375, 0.1286], ["As", 0.125, 0.625, 0.1286], ["As", 0.375, 0.875, 0.1286], ["As", 0.625, 0.125, 0.1286], ["As", 0.875, 0.375, 0.1286], ["As", 0.625, 0.625, 0.1286], ["As", 0.875, 0.875, 0.1286], ["Ga", 0.9964, 0.0058, 0.0839], ["Ga", 0.2456, 0.2532, 0.0852], ["Ga", 0.0075, 0.5001, 0.0855], ["Ga", 0.2508, 0.7466, 0.0847], ["Ga", 0.4946, 0.0062, 0.0869], ["Ga", 0.749, 0.2478, 0.0848], ["Ga", 0.4998, 0.5039, 0.0837], ["Ga", 0.751, 0.7492, 0.086], ["As", 0.1301, 0.3787, 0.0408], ["As", 0.3766, 0.1357, 0.0425], ["As", 0.1242, 0.8747, 0.0436], ["As", 0.3785, 0.6319, 0.0384], ["As", 0.6252, 0.3744, 0.0424], ["As", 0.8808, 0.1407, 0.0386], ["As", 0.6229, 0.8824, 0.0485], ["As", 0.8842, 0.6285, 0.0447], ["Ga", 0.9595, 0.3211, 0.9972], ["Ga", 0.2615, 0.993, 0.0045], ["Ga", 0.9779, 0.7769, 0.9993], ["Ga", 0.2722, 0.485, 0.996], ["Ga", 0.4861, 0.2761, 0.996], ["Ga", 0.7536, 0.0024, 0.005], ["Ga", 0.4943, 0.7828, 0.9997], ["Ga", 0.796, 0.4633, 0.0083], ["Mg", 0.5878, 0.6724, 0.6607], ["O", 0.6654, 0.9912, 0.9575], ["O", 0.4258, 0.4257, 0.5561], ["Mg", 0.776, 0.5128, 0.7832], ["Mg", 0.3046, 0.9, 0.9264], ["O", 0.2051, 0.7442, 0.692], ["O", 0.9349, 0.1922, 0.7545], ["Mg", 0.4064, 0.6497, 0.8792], ["Mg", 0.1265, 0.6586, 0.9217], ["Mg", 0.1754, 0.912, 0.5628], ["Mg", 0.4831, 0.2714, 0.5865], ["O", 0.5042, 0.5164, 0.9032], ["Mg", 0.5967, 0.8891, 0.8887], ["O", 0.3709, 0.0667, 0.8059], ["Mg", 0.2573, 0.944, 0.7789], ["O", 0.9363, 0.4858, 0.4808], ["O", 0.7652, 0.823, 0.8949], ["Mg", 0.311, 0.3621, 0.5159], ["O", 0.0971, 0.6719, 0.4542], ["Mg", 0.221, 0.6879, 0.5108], ["Mg", 0.2257, 0.0526, 0.697], ["Mg", 0.9905, 0.0274, 0.7457], ["Mg", 0.108, 0.4346, 0.6663], ["Mg", 0.6682, 0.1535, 0.5629], ["O", 0.0065, 0.5445, 0.8935], ["Mg", 0.7105, 0.8637, 0.5232], ["Mg", 0.2993, 0.6062, 0.7138], ["O", 0.7726, 0.0223, 0.5341], ["O", 0.1863, 0.5308, 0.9534], ["Mg", 0.5305, 0.2022, 0.4753], ["O", 0.5696, 0.1037, 0.6081], ["Mg", 0.9455, 0.3036, 0.6026], ["Mg", 0.0619, 0.733, 0.7305], ["O", 0.2634, 0.7498, 0.902], ["Mg", 0.0294, 0.054, 0.8352], ["Mg", 0.6903, 0.1161, 0.651], ["Mg", 0.7049, 0.0225, 0.803], ["Mg", 0.2657, 0.3909, 0.8336], ["O", 0.9968, 0.319, 0.543], ["Mg", 0.6358, 0.1953, 0.8965], ["O", 0.7506, 0.5815, 0.8857], ["O", 0.2493, 0.321, 0.8902], ["Mg", 0.4206, 0.3589, 0.9117], ["O", 0.3949, 0.3408, 0.7964], ["Mg", 0.2799, 0.6662, 0.7971], ["Mg", 0.0756, 0.8391, 0.6583], ["O", 0.3144, 0.7772, 0.4711], ["Mg", 0.632, 0.5898, 0.9319], ["Mg", 0.1691, 0.8283, 0.8588], ["O", 0.3657, 0.692, 0.5513], ["O", 0.2223, 0.4555, 0.712], ["O", 0.5495, 0.826, 0.5272], ["Mg", 0.0811, 0.4641, 0.7532], ["O", 0.1232, 0.0455, 0.7848], ["O", 0.399, 0.3231, 0.6342], ["O", 0.7084, 0.6235, 0.7335], ["Mg", 0.628, 0.2437, 0.7299], ["Mg", 0.7108, 0.3696, 0.636], ["O", 0.5554, 0.8038, 0.6991], ["Mg", 0.4142, 0.9209, 0.8417], ["Mg", 0.8529, 0.4591, 0.9123], ["Mg", 0.9126, 0.2211, 0.9008], ["O", 0.0157, 0.7772, 0.9443], ["Mg", 0.3575, 0.1183, 0.5264], ["Mg", 0.4426, 0.0703, 0.7468], ["O", 0.7355, 0.2562, 0.681], ["O", 0.6176, 0.4977, 0.6598], ["Mg", 0.1817, 0.1421, 0.6086], ["Mg", 0.787, 0.5758, 0.5923], ["O", 0.4098, 0.8498, 0.6303], ["O", 0.4155, 0.6294, 0.7597], ["Mg", 0.1075, 0.1865, 0.5265], ["O", 0.0879, 0.8025, 0.5277], ["O", 0.931, 0.8914, 0.6115], ["Mg", 0.5921, 0.4259, 0.5381], ["Mg", 0.0456, 0.958, 0.9295], ["O", 0.8719, 0.9919, 0.8259], ["O", 0.7656, 0.523, 0.9598], ["O", 0.9828, 0.1382, 0.4767], ["Mg", 0.8632, 0.5722, 0.6734], ["Mg", 0.0084, 0.7523, 0.5788], ["O", 0.4074, 0.6278, 0.6674], ["O", 0.4407, 0.9652, 0.8997], ["O", 0.5349, 0.0855, 0.6928], ["O", 0.3332, 0.942, 0.7271], ["O", 0.4865, 0.358, 0.7129], ["O", 0.5258, 0.2919, 0.867], ["O", 0.1039, 0.2902, 0.6305], ["O", 0.3069, 0.1834, 0.7286], ["Mg", 0.3119, 0.5447, 0.5686], ["Mg", 0.4633, 0.5024, 0.8014], ["O", 0.0838, 0.06, 0.5674], ["Mg", 0.9174, 0.8327, 0.8134], ["Mg", 0.6406, 0.9467, 0.7122], ["Mg", 0.117, 0.4163, 0.916], ["O", 0.9906, 0.3227, 0.9422], ["Mg", 0.8093, 0.7603, 0.7491], ["O", 0.6244, 0.528, 0.8161], ["Mg", 0.252, 0.3545, 0.6071], ["Mg", 0.6275, 0.4737, 0.7178], ["O", 0.9168, 0.0594, 0.9173], ["O", 0.9606, 0.8525, 0.7572], ["O", 0.5501, 0.5285, 0.4833], ["Mg", 0.6795, 0.6773, 0.8419], ["Mg", 0.4899, 0.2074, 0.8173], ["O", 0.9701, 0.4563, 0.704], ["Mg", 0.3861, 0.8188, 0.6887], ["O", 0.2379, 0.2152, 0.4862], ["O", 0.0307, 0.2145, 0.8564], ["Mg", 0.824, 0.823, 0.6518], ["O", 0.3951, 0.9075, 0.981], ["O", 0.9261, 0.615, 0.5558], ["O", 0.1427, 0.9904, 0.8777], ["O", 0.5138, 0.2018, 0.5314], ["O", 0.1534, 0.7948, 0.6079], ["Mg", 0.45, 0.4599, 0.6619], ["O", 0.6765, 0.5773, 0.5467], ["O", 0.2644, 0.2338, 0.563], ["O", 0.1222, 0.6288, 0.7743], ["O", 0.5216, 0.2049, 0.9476], ["Mg", 0.913, 0.0271, 0.5732], ["Mg", 0.408, 0.2147, 0.6784], ["O", 0.0177, 0.7561, 0.8536], ["O", 0.3817, 0.3825, 0.9743], ["Mg", 0.9221, 0.0454, 0.6547], ["O", 0.2857, 0.8255, 0.8173], ["O", 0.2034, 0.5105, 0.5233], ["O", 0.3027, 0.0948, 0.647], ["Mg", 0.8112, 0.9856, 0.881], ["Mg", 0.4113, 0.8914, 0.4967], ["Mg", 0.9959, 0.6001, 0.8217], ["Mg", 0.8055, 0.0868, 0.4805], ["O", 0.6557, 0.0431, 0.8635], ["O", 0.6792, 0.8752, 0.7666], ["O", 0.3269, 0.5527, 0.8376], ["O", 0.5839, 0.7416, 0.9556], ["Mg", 0.1738, 0.163, 0.8895], ["O", 0.7461, 0.6853, 0.6352], ["Mg", 0.6359, 0.4327, 0.8667], ["Mg", 0.526, 0.653, 0.5243], ["Mg", 0.9844, 0.7917, 0.483], ["O", 0.5268, 0.7717, 0.8527], ["O", 0.8472, 0.8708, 0.9929], ["Mg", 0.9903, 0.2905, 0.8024], ["Mg", 0.8622, 0.3168, 0.721], ["O", 0.8558, 0.1477, 0.6118], ["O", 0.7675, 0.3146, 0.8926], ["O", 0.5921, 0.1315, 0.7745], ["O", 0.8914, 0.9233, 0.452], ["Mg", 0.2686, 0.6913, 0.6341], ["Mg", 0.8107, 0.5908, 0.5098], ["Mg", 0.3304, 0.353, 0.7417], ["Mg", 0.233, 0.1795, 0.783], ["O", 0.7739, 0.9756, 0.6758], ["Mg", 0.4526, 0.0143, 0.6376], ["O", 0.8624, 0.4502, 0.6248], ["O", 0.6455, 0.1144, 0.4405], ["Mg", 0.4281, 0.8382, 0.5736], ["Mg", 0.5684, 0.727, 0.7516], ["O", 0.1958, 0.0159, 0.9548], ["O", 0.3324, 0.9579, 0.5452], ["O", 0.8296, 0.6843, 0.8067], ["O", 0.2188, 0.5221, 0.6183], ["Mg", 0.5, 0.034, 0.9503], ["Mg", 0.0362, 0.4894, 0.5356], ["Mg", 0.9203, 0.3119, 0.4905], ["O", 0.8007, 0.7499, 0.4864], ["O", 0.6573, 0.3234, 0.5814], ["Mg", 0.7329, 0.8282, 0.9524], ["O", 0.1594, 0.3348, 0.7894], ["O", 0.7633, 0.2657, 0.4771], ["O", 0.9445, 0.7308, 0.6845], ["O", 0.7239, 0.3755, 0.7513], ["O", 0.444, 0.0409, 0.4714], ["Mg", 0.8931, 0.6964, 0.8923], ["O", 0.4116, 0.3392, 0.4568], ["O", 0.0604, 0.0013, 0.6868], ["O", 0.942, 0.4555, 0.7957]]}, "structure_after_r2scan": {"lattice_angstrom": [[11.336, 0.0, 0.0], [0.0, 11.336, 0.0], [0.0, 0.0, 33.059]], "sites_fractional": [["Ga", 0.9951, 0.0253, 0.4296], ["Ga", 0.2747, 0.2455, 0.4325], ["Ga", 0.0166, 0.5243, 0.4336], ["Ga", 0.2296, 0.7364, 0.4243], ["Ga", 0.5129, 0.0101, 0.4206], ["Ga", 0.7355, 0.2344, 0.4219], ["Ga", 0.4808, 0.4671, 0.4346], ["Ga", 0.7871, 0.7826, 0.4329], ["As", 0.1301, 0.3741, 0.3928], ["As", 0.3747, 0.1253, 0.3811], ["As", 0.1255, 0.8905, 0.3877], ["As", 0.3699, 0.6101, 0.3883], ["As", 0.6238, 0.3816, 0.3856], ["As", 0.8773, 0.1306, 0.3804], ["As", 0.6277, 0.86, 0.3882], ["As", 0.8787, 0.6304, 0.388], ["Ga", 0.008, 0.2588, 0.3434], ["Ga", 0.25, 0.0003, 0.3413], ["Ga", 0.0021, 0.7558, 0.3443], ["Ga", 0.247, 0.4945, 0.3438], ["Ga", 0.5028, 0.2543, 0.3421], ["Ga", 0.7471, 0.9954, 0.3432], ["Ga", 0.4947, 0.7387, 0.3449], ["Ga", 0.7527, 0.5048, 0.3439], ["As", 0.125, 0.125, 0.3001], ["As", 0.375, 0.375, 0.3001], ["As", 0.125, 0.625, 0.3001], ["As", 0.375, 0.875, 0.3001], ["As", 0.625, 0.125, 0.3001], ["As", 0.875, 0.375, 0.3001], ["As", 0.625, 0.625, 0.3001], ["As", 0.875, 0.875, 0.3001], ["Ga", 0.0, 0.0, 0.2572], ["Ga", 0.25, 0.25, 0.2572], ["Ga", 0.0, 0.5, 0.2572], ["Ga", 0.25, 0.75, 0.2572], ["Ga", 0.5, 0.0, 0.2572], ["Ga", 0.75, 0.25, 0.2572], ["Ga", 0.5, 0.5, 0.2572], ["Ga", 0.75, 0.75, 0.2572], ["As", 0.125, 0.375, 0.2143], ["As", 0.375, 0.125, 0.2143], ["As", 0.125, 0.875, 0.2143], ["As", 0.375, 0.625, 0.2143], ["As", 0.625, 0.375, 0.2143], ["As", 0.875, 0.125, 0.2143], ["As", 0.625, 0.875, 0.2143], ["As", 0.875, 0.625, 0.2143], ["Ga", 0.0, 0.25, 0.1715], ["Ga", 0.25, 0.0, 0.1715], ["Ga", 0.0, 0.75, 0.1715], ["Ga", 0.25, 0.5, 0.1715], ["Ga", 0.5, 0.25, 0.1715], ["Ga", 0.75, 0.0, 0.1715], ["Ga", 0.5, 0.75, 0.1715], ["Ga", 0.75, 0.5, 0.1715], ["As", 0.125, 0.125, 0.1286], ["As", 0.375, 0.375, 0.1286], ["As", 0.125, 0.625, 0.1286], ["As", 0.375, 0.875, 0.1286], ["As", 0.625, 0.125, 0.1286], ["As", 0.875, 0.375, 0.1286], ["As", 0.625, 0.625, 0.1286], ["As", 0.875, 0.875, 0.1286], ["Ga", 0.9994, 0.0029, 0.0844], ["Ga", 0.2482, 0.2495, 0.0853], ["Ga", 0.0054, 0.4961, 0.0861], ["Ga", 0.2516, 0.7456, 0.0845], ["Ga", 0.4966, 0.0035, 0.0867], ["Ga", 0.7498, 0.2487, 0.0854], ["Ga", 0.4948, 0.5046, 0.085], ["Ga", 0.7489, 0.752, 0.0864], ["As", 0.1331, 0.3786, 0.0403], ["As", 0.3748, 0.1276, 0.0421], ["As", 0.1254, 0.8743, 0.0431], ["As", 0.3737, 0.6246, 0.0376], ["As", 0.6131, 0.3658, 0.0443], ["As", 0.8734, 0.1313, 0.0366], ["As", 0.6232, 0.8815, 0.0466], ["As", 0.8865, 0.6302, 0.0453], ["Ga", 0.0008, 0.2654, 0.9973], ["Ga", 0.2638, 0.986, 0.0014], ["Ga", 0.9849, 0.7733, 0.9987], ["Ga", 0.2754, 0.4772, 0.9918], ["Ga", 0.4822, 0.2597, 0.995], ["Ga", 0.7545, 0.988, 0.9984], ["Ga", 0.4946, 0.771, 0.0004], ["Ga", 0.7542, 0.4948, 0.0151], ["Mg", 0.5683, 0.6747, 0.6491], ["O", 0.6631, 0.9655, 0.9522], ["O", 0.4256, 0.4153, 0.5607], ["Mg", 0.7738, 0.483, 0.784], ["Mg", 0.3041, 0.8809, 0.9242], ["O", 0.2066, 0.7149, 0.6912], ["O", 0.9309, 0.1598, 0.7567], ["Mg", 0.4021, 0.6237, 0.8787], ["Mg", 0.1194, 0.6414, 0.9176], ["Mg", 0.1868, 0.8858, 0.5611], ["Mg", 0.4959, 0.2369, 0.5858], ["O", 0.4997, 0.4913, 0.9034], ["Mg", 0.5996, 0.8711, 0.8864], ["O", 0.3745, 0.0379, 0.8035], ["Mg", 0.2603, 0.916, 0.7764], ["O", 0.9383, 0.4657, 0.4786], ["O", 0.765, 0.7959, 0.8933], ["Mg", 0.3342, 0.3346, 0.5163], ["O", 0.0974, 0.6602, 0.4513], ["Mg", 0.2241, 0.6687, 0.5071], ["Mg", 0.2268, 0.0287, 0.6951], ["Mg", 0.9902, 0.9974, 0.7447], ["Mg", 0.1263, 0.394, 0.666], ["Mg", 0.7144, 0.1287, 0.5724], ["O", 0.998, 0.516, 0.8928], ["Mg", 0.7192, 0.8306, 0.5321], ["Mg", 0.3083, 0.5769, 0.712], ["O", 0.7842, 0.9939, 0.5352], ["O", 0.1844, 0.5129, 0.9496], ["Mg", 0.5345, 0.1916, 0.4728], ["O", 0.579, 0.0801, 0.6059], ["Mg", 0.9562, 0.2823, 0.6013], ["Mg", 0.0598, 0.7012, 0.7272], ["O", 0.2672, 0.7278, 0.9009], ["Mg", 0.0371, 0.0318, 0.8335], ["Mg", 0.6819, 0.0865, 0.6549], ["Mg", 0.7105, 0.0003, 0.8014], ["Mg", 0.2664, 0.3604, 0.8327], ["O", 0.9991, 0.2993, 0.5417], ["Mg", 0.6388, 0.169, 0.8958], ["O", 0.7412, 0.5509, 0.8878], ["O", 0.2496, 0.2951, 0.89], ["Mg", 0.4188, 0.3336, 0.9106], ["O", 0.3964, 0.3119, 0.7952], ["Mg", 0.2777, 0.6361, 0.7953], ["Mg", 0.0758, 0.8169, 0.6554], ["O", 0.3131, 0.7688, 0.4686], ["Mg", 0.6265, 0.5612, 0.9333], ["Mg", 0.1766, 0.8035, 0.8573], ["O", 0.3659, 0.6741, 0.5468], ["O", 0.2306, 0.427, 0.7124], ["O", 0.5572, 0.8003, 0.5253], ["Mg", 0.0885, 0.4312, 0.7525], ["O", 0.1264, 0.0172, 0.7825], ["O", 0.4074, 0.2934, 0.6324], ["O", 0.7074, 0.6014, 0.7405], ["Mg", 0.6316, 0.2263, 0.7292], ["Mg", 0.7189, 0.3466, 0.6347], ["O", 0.5516, 0.7734, 0.6991], ["Mg", 0.4163, 0.8929, 0.8393], ["Mg", 0.8493, 0.4337, 0.9141], ["Mg", 0.9136, 0.1942, 0.9015], ["O", 0.0382, 0.7693, 0.9469], ["Mg", 0.3573, 0.0975, 0.5224], ["Mg", 0.4475, 0.0437, 0.7452], ["O", 0.7431, 0.2283, 0.679], ["O", 0.6332, 0.488, 0.6556], ["Mg", 0.192, 0.1163, 0.6058], ["Mg", 0.7776, 0.56, 0.5916], ["O", 0.4395, 0.819, 0.6289], ["O", 0.4157, 0.5983, 0.7591], ["Mg", 0.1132, 0.1704, 0.5255], ["O", 0.0907, 0.7815, 0.5266], ["O", 0.9408, 0.8683, 0.6114], ["Mg", 0.5888, 0.3959, 0.5378], ["Mg", 0.0499, 0.9379, 0.9283], ["O", 0.8823, 0.961, 0.8255], ["O", 0.7605, 0.4838, 0.9627], ["O", 0.9814, 0.1216, 0.4754], ["Mg", 0.8976, 0.5272, 0.6709], ["Mg", 0.0144, 0.7269, 0.5779], ["O", 0.4045, 0.597, 0.6629], ["O", 0.4416, 0.945, 0.8972], ["O", 0.5383, 0.056, 0.6908], ["O", 0.3345, 0.9181, 0.7247], ["O", 0.4974, 0.3381, 0.7092], ["O", 0.5262, 0.2645, 0.8669], ["O", 0.1148, 0.2602, 0.6282], ["O", 0.3131, 0.1597, 0.7263], ["Mg", 0.306, 0.5303, 0.5663], ["Mg", 0.4635, 0.4738, 0.8011], ["O", 0.0955, 0.0345, 0.564], ["Mg", 0.9366, 0.805, 0.8133], ["Mg", 0.6418, 0.913, 0.7113], ["Mg", 0.1164, 0.3938, 0.914], ["O", 0.9954, 0.2957, 0.9442], ["Mg", 0.8004, 0.7361, 0.7564], ["O", 0.6236, 0.4972, 0.8172], ["Mg", 0.2654, 0.3312, 0.6028], ["Mg", 0.6368, 0.4616, 0.7144], ["O", 0.9147, 0.0338, 0.9194], ["O", 0.9569, 0.8174, 0.7551], ["O", 0.5404, 0.5072, 0.4819], ["Mg", 0.6694, 0.6479, 0.8428], ["Mg", 0.4921, 0.1793, 0.8166], ["O", 0.985, 0.4127, 0.7024], ["Mg", 0.3839, 0.7963, 0.6863], ["O", 0.2383, 0.1969, 0.4832], ["O", 0.0325, 0.188, 0.8581], ["Mg", 0.8211, 0.7938, 0.6473], ["O", 0.393, 0.8928, 0.9792], ["O", 0.9271, 0.5938, 0.555], ["O", 0.146, 0.9637, 0.8764], ["O", 0.4886, 0.2181, 0.5256], ["O", 0.1626, 0.7682, 0.6066], ["Mg", 0.4667, 0.4351, 0.6566], ["O", 0.6786, 0.5445, 0.5432], ["O", 0.266, 0.21, 0.5602], ["O", 0.1198, 0.5993, 0.7724], ["O", 0.5225, 0.1849, 0.9479], ["Mg", 0.9301, 0.9976, 0.5711], ["Mg", 0.4119, 0.1859, 0.6763], ["O", 0.0308, 0.7218, 0.8542], ["O", 0.3798, 0.3661, 0.973], ["Mg", 0.9207, 0.0184, 0.6527], ["O", 0.2887, 0.7965, 0.8147], ["O", 0.2049, 0.4926, 0.5198], ["O", 0.3085, 0.0614, 0.6448], ["Mg", 0.817, 0.958, 0.88], ["Mg", 0.4215, 0.8704, 0.4957], ["Mg", 0.0049, 0.5673, 0.8201], ["Mg", 0.8056, 0.0629, 0.4813], ["O", 0.6634, 0.0208, 0.8616], ["O", 0.674, 0.8535, 0.7674], ["O", 0.3243, 0.5241, 0.8367], ["O", 0.592, 0.7095, 0.9613], ["Mg", 0.1783, 0.1346, 0.8925], ["O", 0.7135, 0.7035, 0.6161], ["Mg", 0.6341, 0.4056, 0.8678], ["Mg", 0.5288, 0.6267, 0.5238], ["Mg", 0.9848, 0.775, 0.4825], ["O", 0.5252, 0.7465, 0.8533], ["O", 0.8475, 0.8552, 0.9905], ["Mg", 0.9896, 0.2632, 0.8031], ["Mg", 0.8681, 0.2841, 0.721], ["O", 0.8651, 0.1231, 0.6071], ["O", 0.7695, 0.2881, 0.8939], ["O", 0.5958, 0.1108, 0.773], ["O", 0.8914, 0.9077, 0.4503], ["Mg", 0.2547, 0.6508, 0.6357], ["Mg", 0.8152, 0.5678, 0.509], ["Mg", 0.346, 0.3278, 0.739], ["Mg", 0.2371, 0.1536, 0.7807], ["O", 0.7743, 0.9464, 0.6742], ["Mg", 0.4606, 0.987, 0.6344], ["O", 0.8673, 0.4306, 0.6223], ["O", 0.6432, 0.1026, 0.4364], ["Mg", 0.4373, 0.8116, 0.5717], ["Mg", 0.5631, 0.6989, 0.7508], ["O", 0.2007, 0.0154, 0.951], ["O", 0.3443, 0.938, 0.5449], ["O", 0.8336, 0.6614, 0.8147], ["O", 0.2103, 0.4923, 0.6157], ["Mg", 0.4982, 0.0142, 0.9483], ["Mg", 0.0405, 0.4691, 0.5351], ["Mg", 0.9201, 0.2918, 0.4897], ["O", 0.806, 0.7308, 0.487], ["O", 0.6646, 0.2951, 0.5803], ["Mg", 0.735, 0.8011, 0.9506], ["O", 0.1571, 0.3043, 0.7901], ["O", 0.7607, 0.244, 0.4776], ["O", 0.9493, 0.6928, 0.6762], ["O", 0.7307, 0.3565, 0.7471], ["O", 0.4487, 0.0251, 0.4712], ["Mg", 0.8785, 0.6615, 0.8803], ["O", 0.4109, 0.3242, 0.4508], ["O", 0.0602, 0.9759, 0.6858], ["O", 0.9414, 0.4277, 0.7944]]}, "definitions": "The barrier for holes is the channel's valence edge less the insulator's, and that for electrons is the insulator's conduction edge less the channel's. By our own rule, the glass's valence edge passes over one filled level for every 20 anions, which in oxides usually puts it 0.2 to 0.7 eV under the highest, and with nitrogen can put it further. Its conduction edge passes over up to as many empty levels that are spread over fewer than ten atoms.", "run_times": ["r²SCAN and HSE06 on the channel's crystal in our DFT code (8 atoms): 46 s on 16 vCPUs (Intel Xeon).", "melt, quench and vibrations of the glass with PET-MAD, 6 runs (132 atoms): 2,167 to 2,276 s each on 4 vCPUs (AMD EPYC).", "r²SCAN relaxation of the glass in our DFT code, 6 runs (132 atoms): 111 to 925 s each on 16 vCPUs (AMD EPYC, Intel Xeon).", "levels of the glass in our DFT code, once with HSE06 and twice with dielectric-dependent PBE0, 6 runs (132 atoms): 323 to 548 s each on 16 vCPUs (AMD EPYC).", "melt and quench of the insulator on the channel with PET-MAD, 10 runs (266 atoms): 1,329 to 1,703 s each on 16 vCPUs (AMD EPYC).", "r²SCAN relaxation of the stack in our DFT code, 10 runs (266 atoms): 196 to 544 s each on 16 vCPUs (AMD EPYC, Intel Xeon)."]}